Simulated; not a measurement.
{"compound": "W(iPr-amd)(C3H7N)Cl3", "formula": "C11H24Cl3N3W", "g_per_mol": 488.5, "ligands_with_charges_guessed_from_their_bond_lengths": {"iPr-amd": "CC(C)N=C(C)[N-]C(C)C, bound by 2 N", "C3H7N": "CC(C)[N-2], bound by 1 N", "Cl": "[Cl-], bound by 1 Cl"}, "crystal": "The start is a measured structure (at 173 K, Wilder et al., 2006, doi:10.1021/ic051497m; COD 4340269). Some of its sites were disordered, and only one of each was kept. As it's used here, it's in P2_1/c and is made of molecules, with 8 C11H24Cl3N3W in a primitive cell.", "method": "Plane-wave PAW DFT in VASP 6.6.1, at 520 eV, without spin–orbit coupling. rev-vdW-DF2 relaxed the crystal, with its cell and in its starting symmetry unless a mode at Γ proved clearly unstable, and the free molecule. r²SCAN-D4, r²SCAN+rVV10 and, in all but the dearest crystals, PBE0-D4 are single points on those structures. The compound is taken to stay this crystal and to evaporate whole: melting, other crystal forms, the loss of a ligand and decomposition weren't calculated, so a value doesn't show that it can be sublimed. Each molecule is in a cube that keeps it over 9 Å from its images, with a dipole correction. The crystal's k-mesh is 2×1×1 for its energies, in a primitive cell of 13.6×16.6×17.0 Å, and repeats over at least 10.5 Å for its relaxation. PBE0's exact exchange is cut off at 7 Å in both phases. No larger or smaller molecule was tried in the vapour. Its vibrations weren't calculated, so it has no vapour pressure, and the crystal's stability is untested.", "known_errors": ["In a check against measurements, rev-vdW-DF2 met our marks for enthalpies and temperatures, but missed our mark for changes between like compounds. They're mostly halides, carbonyls, cyclopentadienyls and β-diketonates, with no amide or alkoxide. Some vibrations, single points and gases' shapes were redone after its first scores.", "On 69 measured crystals the enthalpy's mean error was 13% in rev-vdW-DF2, 13% in r²SCAN-D4, 19% in r²SCAN+rVV10 and 11% in PBE0-D4, with biases of +8%, +3%, +17% and +3%. Part of that is the measurements', as two of one compound differ by 13% on average, in the 39 that have several. In rev-vdW-DF2 the change between 92 like pairs was off by 14 kJ/mol (81% of its mean size), with the right sign in 40 of the 53 changes of 10 kJ/mol or more.", "On 29, the kelvins at which a measured pressure is reached were off by 8%, 12%, 8% and 12%, in that order of methods, and the pressures by a mean 1.0, 1.6, 1.0 and 1.7 powers of ten. For the 16 metal-organics, hypothetical packings included, log10 of the calculated pressure over the measured one averaged +1.2, +1.9, +0.1 and +2.4, and 9 M(acac)3's entropies of sublimation were 12 to 20% too high, which r²SCAN+rVV10's high enthalpies offset.", "Hypothetical packings were off by 24% in 25 enthalpies and 15% in 6 temperatures, in rev-vdW-DF2. The worst temperature, ZrBr4's, was off by -44%.", "A second DFT program, our DFT code, repeated 44 early crystals' static energies on the same structures. It differed by a mean 1.5% in r²SCAN+rVV10, but was always lower in rev-vdW-DF2: by 4 to 7% for compounds with carbon, and by up to 18% for halides.", "In small crystals, 680 eV (six tested) or finer grids (five) moved the static energies by 0.6% at most. Another 3 Å on the least vacuum and the mesh's least repeat (eleven) moved them by up to 0.3%, or 2% in SbI3. A larger cell for the vibrations moved six crystals' entropies by up to 1.6%, and their lowest optical modes by up to 7%, but in 39 whose first cell had forces of over 0.04 eV/Å it moved the entropy by up to 6%, and in 17 of those a low mode by 10 to 58%. ", "For a random 30 early molecules of over 35 atoms, a longer search of the gas's shapes, from another seed, gained at most 0.6 kJ/mol (0.3% of the static energy). "], "spin": {"net_unpaired_electrons": "0", "about": "The lowest that was found in r²SCAN, for the molecule in its starting shape. It's held in both phases, with the crystal's molecules parallel.", "others_in_kJ_per_mol_above_it": {"2": 207}}, "sublimation": [{"change": "W(iPr-amd)(C3H7N)Cl3, crystal → W(iPr-amd)(C3H7N)Cl3, gas", "static_energy_kJ_per_mol": {"rev-vdW-DF2": 127.6, "r²SCAN-D4": 114.8, "r²SCAN+rVV10": 129.7, "PBE0-D4": 115.0, "range": "14.9 kJ/mol, 12% of their mean size"}, "enthalpy_at_298_K_kJ_per_mol_guessed_as_2RT_less": {"rev-vdW-DF2": 122.6, "r²SCAN-D4": 109.9, "r²SCAN+rVV10": 124.7, "PBE0-D4": 110.0, "range": "14.8 kJ/mol, 13% of their mean size"}}], "parts_of_the_first_static_energy_kJ_per_mol": {"parting_the_rigid_molecules_in_rev-vdW-DF2": 133.8, "their_relaxing_in_the_gas_in_rev-vdW-DF2": -6.3, "the_D4_term_of_r²SCAN-D4": 66.6, "the_D4_term_of_PBE0-D4": 107.9}, "in_rev-vdW-DF2": {"mean_bonds_Å": {"measured": {"W–Cl": 2.375, "W–N": 1.996}, "relaxed_crystal": {"W–Cl": 2.38, "W–N": 2.015}, "gas": {"W–Cl": 2.359, "W–N": 2.027}}, "crystal": {"density_g_per_cm3": 1.844, "short_contacts_between_molecules_Å": {"Cl···H": 2.56, "C···H": 2.58, "H···H": 2.18}, "space_group": "P2_1/c", "hall_symbol": "-P 2ybc", "cell_Å_and_degrees": [16.573, 13.632, 17.011, 90.0, 113.66, 90.0], "fractional_sites": "W 0.9587 0.3046 0.8755; W 0.4306 0.2622 0.3766; Cl 0.0730 0.4162 0.8867; Cl 0.8729 0.1700 0.8878; Cl 0.0033 0.3255 0.0256; Cl 0.3255 0.3797 0.3817; Cl 0.3736 0.2896 0.2262; Cl 0.5079 0.1256 0.3532; N 0.8697 0.3844 0.8314; N 0.9650 0.2418 0.7718; N 0.0647 0.1868 0.8930; N 0.5187 0.3439 0.4151; N 0.3230 0.1499 0.3650; N 0.4317 0.1984 0.4828; C 0.7092 0.3852 0.7648; C 0.7964 0.5079 0.8799; C 0.8974 0.3502 0.6459; C 0.8301 0.1844 0.6529; C 0.1025 0.0672 0.0084; C 0.2066 0.2059 0.0134; C 0.0624 0.1050 0.7595; C 0.7938 0.4463 0.8035; C 0.9148 0.2448 0.6784; C 0.1376 0.1331 0.9565; C 0.0338 0.1756 0.8100; C 0.5851 0.4602 0.3534; C 0.6747 0.3806 0.4969; C 0.2751 0.0383 0.2433; C 0.1757 0.1733 0.2542; C 0.4932 0.3100 0.6062; C 0.5773 0.1582 0.5947; C 0.3340 0.0657 0.5010; C 0.5840 0.4191 0.4369; C 0.2468 0.0985 0.3036; C 0.4870 0.2041 0.5752; C 0.3596 0.1357 0.4477; H 0.7075 0.3419 0.7095; H 0.6522 0.4350 0.7428; H 0.7039 0.3346 0.8131; H 0.8587 0.5487 0.9093; H 0.7413 0.5602 0.8572; H 0.7903 0.4597 0.9292; H 0.9590 0.3930 0.6699; H 0.8500 0.3865 0.6669; H 0.8704 0.3503 0.5752; H 0.8450 0.1081 0.6756; H 0.7951 0.1834 0.5824; H 0.7865 0.2158 0.6811; H 0.0536 0.0149 0.9665; H 0.0709 0.1116 0.0422; H 0.1569 0.0253 0.0560; H 0.2316 0.2508 0.9743; H 0.2624 0.1660 0.0616; H 0.1781 0.2547 0.0471; H 0.1179 0.0608 0.8020; H 0.0828 0.1437 0.7135; H 0.0081 0.0553 0.7217; H 0.7966 0.4961 0.7532; H 0.9560 0.2105 0.6489; H 0.1692 0.0865 0.9236; H 0.5197 0.4869 0.3100; H 0.6061 0.4027 0.3201; H 0.6320 0.5214 0.3683; H 0.7228 0.4409 0.5123; H 0.6962 0.3214 0.4655; H 0.6741 0.3529 0.5574; H 0.3296 0.9886 0.2795; H 0.2977 0.0877 0.2050; H 0.2194 0.9943 0.1999; H 0.1555 0.2143 0.2989; H 0.1176 0.1352 0.2074; H 0.2005 0.2252 0.2194; H 0.4270 0.3416 0.5868; H 0.5309 0.3557 0.5794; H 0.5258 0.3123 0.6768; H 0.5710 0.0796 0.5780; H 0.6191 0.1654 0.6637; H 0.6102 0.1951 0.5580; H 0.2753 0.0235 0.4618; H 0.3196 0.1056 0.5501; H 0.3884 0.0143 0.5350; H 0.5639 0.4778 0.4706; H 0.2196 0.0488 0.3382; H 0.4540 0.1612 0.6088"}, "gas": {"W(iPr-amd)(C3H7N)Cl3": {"search": "The learned potential OrbMol-v2 relaxed 32 shaken starts, with any groups turned, and no other isomer tried. DFT relaxed the shape that it has in the crystal's start, and the potential's lowest. The second ended lower, by 1.6 kJ/mol.", "ligand_atoms_at_bonding_distance": "W has 3 Cl and 3 N", "dipole_D": 5.65, "structure_Å": "W 0.302 0.091 -0.082; Cl 1.003 -1.123 1.824; Cl -0.701 1.595 -1.608; Cl 1.773 1.806 0.544; N 1.180 -0.848 -1.259; N -1.450 -0.927 -0.019; N -1.392 0.799 1.320; C 2.358 -0.674 -3.360; C 3.114 -2.274 -1.517; C -1.132 -3.341 -0.365; C -2.070 -1.861 -2.207; C -1.679 3.200 1.625; C -0.752 1.737 3.477; C -3.543 -0.517 1.332; C 1.925 -1.601 -2.216; C -1.979 -2.110 -0.699; C -1.725 1.824 2.297; C -2.145 -0.183 0.911; H 3.023 0.113 -2.974; H 1.486 -0.192 -3.824; H 2.896 -1.252 -4.126; H 2.773 -2.912 -0.689; H 3.669 -2.892 -2.238; H 3.790 -1.510 -1.107; H -1.087 -3.507 0.722; H -0.101 -3.210 -0.725; H -1.560 -4.235 -0.843; H -2.693 -0.981 -2.427; H -2.505 -2.738 -2.710; H -1.071 -1.674 -2.628; H -2.390 3.256 0.789; H -0.672 3.399 1.230; H -1.930 3.982 2.359; H -0.803 0.750 3.959; H -0.998 2.510 4.221; H 0.281 1.895 3.133; H -3.915 0.196 2.075; H -3.584 -1.527 1.767; H -4.220 -0.500 0.463; H 1.257 -2.387 -2.624; H -3.000 -2.285 -0.319; H -2.750 1.656 2.677"}}}, "run_times": ["r²SCAN single point on a molecule, to choose its spin, in VASP, 2 runs (42 atoms): 92 to 139 s each on 16 vCPUs (AMD EPYC).", "rev-vdW-DF2 relaxation of a crystal and its cell in VASP (336 atoms): 6,070 s on 32 vCPUs (Intel Xeon).", "single points on a crystal, up to r²SCAN+rVV10, in VASP (336 atoms): 2,028 s on 32 vCPUs (AMD EPYC).", "single points on a crystal, up to PBE0, in VASP (336 atoms): 11,700 s on 32 vCPUs (AMD EPYC).", "rev-vdW-DF2 single point on a molecule in its crystal's shape, in VASP, 2 runs (42 atoms): 153 to 155 s each on 16 vCPUs (AMD EPYC).", "a search of a molecule's shapes, with the learned potential OrbMol-v2 (42 atoms): 147 s on 8 vCPUs (Intel Xeon).", "rev-vdW-DF2 relaxation of a molecule in VASP, 2 runs (42 atoms): 1,522 to 4,712 s each on 16 vCPUs (AMD EPYC, Intel Xeon).", "single points on a molecule, up to r²SCAN+rVV10, in VASP (42 atoms): 518 s on 16 vCPUs (AMD EPYC).", "single points on a molecule, up to PBE0, in VASP (42 atoms): 473 s on 16 vCPUs (AMD EPYC)."]}